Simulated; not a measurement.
{"formula": "AgP4N7", "space_group": "Pmn2_1", "property": "orbital make-up of the electronic states", "method": {"name": "r²SCAN, with Löwdin's projections of the states", "program": "our DFT code", "known_error": "In our tests on 61 crystals, our DFT code and VASP agreed within 0.05 eV on a centre and 1 point on a share nine times in ten, but another choice of orbitals often changes a share by 10 to 60% of itself, and typically moves a centre by 0.1 eV, or by 0.3 for an early metal's d and 0.7 for a metal's p."}, "notes": ["Our DFT code projects the states on free atoms' orbitals, made orthogonal by Löwdin's method, and our own script averages over energy, so counts and shares are approximate.", "A shell's centre is the mean energy of the middle 80% of its filled states, over all its element's atoms, and its marks are the means around their 10% and 90% points. Its count includes its share of the bonds, so a formally empty shell has one too.", "Energies are from the valence-band top, and states are counted down to −12 eV. A shell may have gaps between its marks, so its centre is a mean and needn't be a level. Weight in a distant band can pull a mark far out, and the centre too.", "The shares of the highest filled and the lowest empty state are means over any states that are degenerate with them. Those within 0.3 eV can differ, since a flatter band nearby can outweigh that state.", "The remaining notes are on the crystal's structure and ground state.", "The gap in r²SCAN is typically 20 to 30% too narrow, by our tests."], "caution": "Some of these results are doubtful; see the notes after them.", "structure": {"cell": {"a": 12.067, "b": 4.918, "c": 4.631}, "sites": [["Ag", "2a", 0, 0.1547, 0], ["P", "4b", 0.1181, 0.6698, 0.4258], ["P", "4b", 0.2484, 0.8224, 0.8999], ["N", "2a", 0, 0.7578, 0.31], ["N", "4b", 0.1335, 0.7461, 0.7592], ["N", "4b", 0.1448, 0.3593, 0.3454], ["N", "4b", 0.2171, 0.8707, 0.2564]], "relaxed_in": "r²SCAN", "starting_structure": "a calculated one from the Alexandria database"}, "values": {"filled_shells": {"Ag 4d": {"electrons_per_atom": 10.0, "centre_eV": -1.47, "lower_mark_eV": -2.9, "upper_mark_eV": -0.4}, "P 3p": {"electrons_per_atom": 1.5, "centre_eV": -7.24, "lower_mark_eV": -10.1, "upper_mark_eV": -2.9}, "N 2p": {"electrons_per_atom": 4.3, "centre_eV": -4.02, "lower_mark_eV": -9.0, "upper_mark_eV": -0.8}}, "shares_within_0.3_eV_of_the_valence_band_top_percent": {"N 2p": 57, "Ag 4d": 35, "P 3p": 2, "the rest": 5}, "shares_within_0.3_eV_of_the_conduction_band_bottom_percent": {"P 3p": 12, "N 2p": 7, "the rest": 81}, "shares_of_the_highest_filled_state_percent": {"N 2p": 55, "Ag 4d": 40, "P 3p": 1, "the rest": 4}, "shares_of_the_lowest_empty_state_percent": {"N 2p": 6, "P 3p": 6, "the rest": 88}}, "ground_state": {"method": "r²SCAN", "program": "our DFT code", "energy_above_hull_meV_per_atom": 36, "magnetic_order": "none"}, "notes_on_the_results": {"notes": ["What a shell has below the lowest energy that is counted, as in the 2s bands of N, O and F, is left out, so its count can be short. That limit may run through a band here, so the marks and centres of P 3p may depend on it.", "The rest of the states lies in shells that aren't named, such as most elements' outer s, or in no orbital, as between the atoms. At the conduction-band bottom it is so large that the named shells are a poor description. Most metals' empty p shells aren't projected on, so their neighbours' counts and shares take in part of that weight."]}, "run_times": {"this_property": ["Our DFT code, r²SCAN single point with density of states (24 atoms, 90 k-points, 660-point k-mesh for the density of states): 44 s on 16 vCPUs (AMD EPYC)."]}}